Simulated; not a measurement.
{"formula": "Ag2Cu(SeO3)2", "space_group": "C2/m", "property": "refractive index and optical absorption", "method": {"name": "r²SCAN+rVV10 by independent particles, moved to HSE06's gap, without excitons, local fields, phonons or spin–orbit coupling", "program": "dft", "known_error": "We have no test on magnets, and in our tests on 54 other crystals with direct gaps over 1.2 eV, it missed the refractive index measured below the gap by 3% on average."}, "notes": ["The onsets share the error of HSE06's gap. In our tests on nine magnetic oxides of copper, HSE06's gap was always wider than the measured one, by 1.4 eV on average.", "The remaining notes are on the crystal's structure and ground state.", "r²SCAN binds monovalent Cu in oxides too weakly against divalent Cu and the metal, by about 0.1 eV for each Cu atom in our test against measurement. So it makes Cu₂O unstable against CuO and Cu, though the real one is stable.", "Without a U, the gap in r²SCAN+rVV10 of a compound with moments on an open d shell can be several times too narrow.", "r²SCAN+rVV10 can choose the wrong magnetic order, or give one to a crystal that really has none."], "caution": "Some of these results are doubtful; see the notes after them.", "structure": {"cell": {"a": 11.188, "b": 5.22, "c": 7.699, "beta": 133.9}, "sites": [["Ag", "4i", 0.3908, 0, 0.2327], ["Cu", "2a", 0, 0, 0], ["Se", "4i", 0.251, 0, 0.6817], ["O", "4i", 0.3524, 0, 0.5961], ["O", "8j", 0.1682, 0.2504, 0.1139]], "relaxed_in": "r²SCAN+rVV10", "starting_structure": "a calculated one from the Alexandria database"}, "values": {"refractive_index_at_long_wavelengths": 2.02, "electronic_permittivity": 4.08, "refractive_index_at_589_nm": 2.1, "refractive_index_at_589_nm_by_polarisation": {"at 67° from a": 1.97, "at 23° from c": 2.13, "along b": 2.2}, "birefringence_at_long_wavelengths": 0.179, "birefringence_at_589_nm": 0.226, "abbe_number": 14, "onset_of_direct_absorption_at_1_per_μm_eV": 2.83, "onset_above_band_gap_eV": 0.01, "onset_of_direct_absorption_at_10_per_μm_eV": 3.26, "direct_absorption_at_589_nm_per_μm": 0, "efficiency_of_an_ideal_solar_cell_0.5_μm_thick_by_direct_absorption_percent": 5.7}, "ground_state": {"method": "r²SCAN+rVV10", "program": "dft", "energy_above_hull_meV_per_atom": 59, "magnetic_order": "antiferromagnetic", "kind_of_order_is_decided_in_this_method": false}, "notes_on_the_results": {"notes": ["Every transition is moved up by 1.69 eV, which makes the least direct gap 2.83 eV, as in HSE06. That is also its band gap, to within 0.02 eV.", "The transition across r²SCAN+rVV10's least direct gap is weak: its Kane energy 2|p|²/m is 0.02 eV, as a mean over polarisations. No transition at that point up to 3.0 eV higher has a mean Kane energy of 1 eV.", "The polarisations' onsets lie close together: their spread, from where one reaches 1 per μm to where all do, is 0.04 eV.", "Up to 10 eV, the mean ε₂, smoothed, has peaks of 1.3 at 3.3 eV, 1.4 at 3.8 eV, 3.3 at 6.5 eV and 4.4 at 7.6 eV.", "Sunlight (AM1.5G) offers 3.0 mA/cm² above the band gap of 2.81 eV, of which a film 500 nm thick on a mirror, with no reflection at its front, absorbs 2.5. With only the radiative loss of a perfect absorber with that gap, a film's efficiency would be 5.7%. That is as uncertain as the absorption near the edge.", "The shift exceeds the gap that it corrects, so the strength of the absorption near the edge is uncertain. Where that absorption is strong, the index is uncertain too, even at long wavelengths. In a magnet one shift for all transitions is crude, and those within an ion's own shell, which colour many such crystals, are missing. Local fields, which are strong in a molecule or a molecular ion, would lower the index most along its bonds, and can halve the birefringence.", "The remaining notes are on the crystal's structure and ground state.", "The crystal's strongest bonds, judged by their lengths, formed layers before its relaxation, and now form a three-dimensional network.", "The magnetic order is undecided, since the lowest states are too close to rank with confidence.", "The gap depends on the order: in r²SCAN+rVV10 and on the same k-points, another state, with a net moment of 1.0 μB per formula unit, has a gap that is 0.07 eV narrower."]}, "run_times": {"this_property": ["HSE06 single point with band energies (22 atoms, 24 k-points, bands at 4 k-points, spin-polarised): 74 s on 16 vCPUs (AMD EPYC).", "r²SCAN+rVV10 single point with independent-particle optics, 2 runs (22 atoms, 128 k-points, spin-polarised): 74 s (1 k-point for the optics, 29 empty bands) and 29 min (69 empty bands) on 16 vCPUs (AMD EPYC).", "Together these used 8.3 vCPU-hours."]}}